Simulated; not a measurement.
{"formula": "Y11Mg9Ni4", "space_group": "Cmmm", "property": "Bader charges", "method": {"name": "r²SCAN, with Bader's analysis of the density", "program": "our DFT code", "known_error": "In our tests on over 100 crystals, our DFT code's and VASP's mean charges of an element differed by 0.01 e in the median, and by about 0.3 e at most, in perchlorates, where our DFT code's match a calculation with all the electrons."}, "notes": ["Sites are numbered by element in the order of the structure's list, and are given only where an element's atoms differ by 0.05 e or more.", "A Bader charge is not an oxidation state: in a salt it's usually smaller, and in an alloy it also counts how the atoms share the space.", "Our own script averages the atoms' charges, and gives any maximum of the density on a bond between two like atoms of a non-metal or metalloid to those atoms.", "Electrons between the atoms, as in an electride, count as an atom's unless the density has a maximum there."], "caution": "Some of these results are doubtful; see the notes after them.", "structure": {"cell": {"a": 14.69, "b": 22.215, "c": 3.602}, "sites": [["Y", "2a", 0, 0, 0], ["Y", "4g", 0.3139, 0, 0], ["Y", "4i", 0, 0.1556, 0], ["Y", "4i", 0, 0.3731, 0], ["Y", "8p", 0.2477, 0.334, 0], ["Mg", "2c", 0.5, 0, 0.5], ["Mg", "8q", 0.1051, 0.2599, 0.5], ["Mg", "8q", 0.1502, 0.0697, 0.5], ["Ni", "8q", 0.1474, 0.4002, 0.5]], "relaxed_in": "r²SCAN", "starting_structure": "a calculated one from the Alexandria database"}, "values": {"mean_charges_e": {"Y": 1.15, "Mg": null, "Ni": -2.66}, "charges_of_unlike_sites_e": {"Y1": 0.77, "Y2": 1.41, "Y3": 0.91, "Y4": 1.41, "Y5": 1.11}, "mean_basin_volumes_Å3": {"Y": 21.2, "Mg": 23.0, "Ni": 33.9}, "electrons_outside_the_atoms_per_formula_unit": null}, "ground_state": {"method": "r²SCAN", "program": "our DFT code", "energy_above_hull_meV_per_atom": 5, "magnetic_order": "ferromagnetic", "kind_of_order_is_decided_in_this_method": false}, "notes_on_the_results": {"notes": ["The density has maxima away from the nuclei, whose 1.15 electrons per formula unit belong to no atom.", "Some are so faint that a small change of the density could remove them. Mg has −0.10 e with them and about −0.22 without, so its charge is not settled.", "The remaining notes are on the crystal's structure and ground state.", "The magnetic order is undecided, since the lowest states are too close to rank with confidence. DFT often gives a metal weak moments that the real one lacks, so this one's may not be real."]}, "run_times": {"this_property": ["Our DFT code, r²SCAN single point with Bader charges (24 atoms, 176 k-points, spin-polarised): 2.7 min on 16 vCPUs (Intel Xeon)."]}}